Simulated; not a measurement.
{"formula": "LaRhPO", "space_group": "P4/nmm", "property": "optical response and colour of a metal", "method": {"name": "r²SCAN", "program": "dft", "known_error": "In our tests on 21 metals, its reflectance near 633 nm missed the measured one by 4 percentage points in the median, but by 19 to 28 in copper, TiN and AuAl₂, and in an earlier test by 38 in VN."}, "notes": ["The spectrum is that of independent particles, without local fields or spin–orbit coupling. The free electrons' damping isn't calculated, but taken as 0.1 eV. The transitions between bands are smeared by 0.1 eV, and their lifetimes, which would smooth peaks and dips, are left out.", "A reflectance is a flat surface's at normal incidence, and the colour is that of its mirror reflection in daylight. They and ε are means over polarisations. The film is free-standing and has that mean ε, and the sunlight is AM1.5G. The sphere is far smaller than the wavelength, and a value for a range is a mean over photon energy. The dip is the lowest clear local minimum from 390 to 750 nm, and its place is only rough.", "These are the figures of the magnetic order that is given, and can change much with that order. The plasma energy and colour can be far off if the moments are false. r²SCAN misplaces the f levels of La, so the transitions from or to them are unreliable.", "The lowest plasmon is taken as the first energy at which ε₁ rises through zero with an ε₂ under 2, or under 5 if that zero is sharp. The strongest peak of energy loss can lie far higher. Over 8 eV ε₁ often grazes zero, so the plasmon can be many eV wide, and another zero could have counted. Its energy hasn't been tested against measurement."], "caution": "The crystal's structure or ground state is in some doubt; see the notes after the results.", "values": {"unscreened_plasma_energy_of_free_electrons_eV": 3.41, "least_unscreened_plasma_energy_over_polarisations_eV": 0.26, "polarisation_of_plasmon_and_onset": "across c", "lowest_plasmon_eV": 14.52, "interband_onset_eV": null, "reflectance_percent": {"450 nm": 34, "550 nm": 39, "633 nm": 32, "650 nm": 31}, "permittivity_at_633_nm": {"ε1": 11, "ε2": 5.8}, "dip_in_reflectance": {"wavelength_nm": 480, "reflectance_percent": 32}, "interband_ε2": {"0.5 eV": 7.2, "0.75 eV": 7.4, "1 eV": 7.2, "1.25 eV": 3.3, "1.5 eV": 1.9, "2 eV": 6.2, "3 eV": 9.1, "5 eV": 4.8}, "colour_CIELAB": {"L*": 67, "a*": -6, "b*": 4, "C*": 7}, "sunlight_absorbed_by_an_opaque_piece_percent": 62, "daylight_through_a_10_nm_film_percent": 41, "width_of_hyperbolic_range_eV": 0.47, "absorption_of_a_small_sphere_in_water_um2_per_um3": {"400 to 700 nm": 12, "700 to 1350 nm": 9.9}, "mean_interband_ε2_from_800_to_2500_nm": 5.5}, "structure": {"origin_choice": 2, "cell": {"a": 4.046, "c": 8.541}, "sites": [["La", "2c", 0.25, 0.25, 0.3556], ["Rh", "2a", 0.75, 0.25, 0], ["P", "2c", 0.25, 0.25, 0.8599], ["O", "2b", 0.75, 0.25, 0.5]], "relaxed_in": "r²SCAN", "starting_structure": "a calculated one from the Alexandria database"}, "ground_state": {"method": "r²SCAN", "program": "dft", "energy_above_hull_meV_per_atom": 0, "magnetic_order": "ferromagnetic", "kind_of_order_is_decided_in_this_method": false}, "notes_on_the_results": {"notes": ["The free electrons' plasma energy is 3.41 eV (4.2 across c and 0.3 along c). The plasmon is given for light polarised across c, where the crystal conducts best. That polarisation's ε₁ first rises through zero at 1.43 eV, but with an ε₂ of 3.4 that is too damped to count as a plasmon. With such a loss a zero counts only if its width is under a fifth of its energy, and this one's width is 0.29 eV, which depends on the assumed damping. The lowest zero that is sharp, or has little loss, is the plasmon at 14.52 eV.", "Up to 8 eV, the mean ε₂ of the transitions between bands has local peaks of 8.7 at 0.8 eV, 11 at 2.3 eV, 6.3 at 6.3 eV and 6.1 at 7.4 eV. For light polarised across c, the ε₂ of the transitions between bands is already over 1 at 0.3 eV, the lowest energy that is looked at, so no onset is given. A clear window, in which it stays under 1 just above the plasmon, is looked for only where the plasmon lies under 5 eV.", "Between 0.5 and 5 eV, a small sphere of it in water absorbs with its most prominent peak at 1.33 eV, where its cross-section for each volume is 21 μm² per μm³ and ε is −2.6 + 4.3i for the polarisation that absorbs most. By 5 eV that cross-section has risen further, to 32. The sphere's plasmon needs ε₁ near −3.5 and a small ε₂.", "From 0.3 eV, the lowest energy that is looked at, to 0.77 eV the crystal is hyperbolic: ε₁ is negative for one polarisation and positive for another, and in both larger in size than ε₂. The loss matters least at 0.35 eV, where ε is −110 + 46i across c and 9.3 + 0.75i along c. Its upper end is set by the negative ε₁, and just beyond it ε is −15 + 15i across c.", "The remaining notes are on the crystal's structure and ground state.", "The magnetic order is undecided, since the lowest states are too close to rank with confidence. DFT often gives a metal weak moments that the real one lacks, so this one's may not be real."]}, "run_times": {"this_property": ["r²SCAN single point with independent-particle optics (8 atoms, 576 k-points, 76 empty bands, k·p interpolation between the k-points, spin-polarised): 30 min on 4 vCPUs (AMD EPYC)."]}}